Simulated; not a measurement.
{"guest": "P", "face": "γ-TiAl(110)", "about": "P in place of Ti, from the face inwards. That bears on whether it gathers at the face of a growing film of TiAl, or is buried in it. The face was cut from the crystal with a = 2.81, c = 4.06 Å, with Al outermost. Its indices are those of the usual four-atom cell, whose a is √2 times that one. In r²SCAN+rVV10 a thinner clean slab has a lower magnetic state, which isn't used.", "method": "Plane-wave PAW DFT in VASP 6.6.1, with its usual datasets at 450 eV. rev-vdW-DF2 made the structures, from the proposals of the learned potential PET-MAD. RPBE, BEEF-vdW and r²SCAN+rVV10 are single points on those, with all lengths scaled to each one's own lattice. The face is an ideal one, in a small cell with no other defect, and energies are electronic unless they say otherwise. The slab is Al30Ti24, 11.2 Å thick with its lowest 18 atoms held, in a cell of 0.68 nm² by 24.7 Å. Its k-mesh is 3×3 for structures and 4×4 shifted for energies, which are extrapolated from a Gaussian smearing of 0.2 eV, and have a dipole correction. The slab's runs have no spin, and each state was tested for a magnet from one start in rev-vdW-DF2. Against rev-vdW-DF2's, lengths are +1.2% in RPBE, +0.4% in BEEF-vdW, +0.0% in r²SCAN+rVV10. The guest is counted from PH3 less 3/2 H2, in the gas, and the atom that it replaces from solid Ti, which needn't be in equilibrium with this compound.", "search": "One Ti atom was replaced in each of 2 of its planes. At each site, PET-MAD relaxed 32 starts up to 1.5 Å off the site, and DFT the lowest one or two that stayed within 2.4 Å of it and left the other atoms on theirs. Any structure in which whole planes of the film had slid was set aside, even if lower, since these values are for the unfaulted film. The guest may be lower between the atoms, on top of the face, or where a neighbour has filled the site, none of which is sought here, and nor is any barrier.", "known_errors": ["Our check against measurements, mostly quoted ones, had only lone atoms in pure metals, with no halogen and only two on a lattice site. It added the interstitials' zero-point energies. For the deepest H's energy against the enthalpy of solution in the bulk, in 14 cases (H), rev-vdW-DF2 was off by a mean 0.11 eV (24% of their mean size), and by 21% in the changes between them, which met our mark. The first figure is 42% in RPBE, 52% in BEEF-vdW and 23% in r²SCAN+rVV10. For the face's state against the deepest, beside the enthalpy of segregation, in 15 cases (C, S, Si and H), rev-vdW-DF2 was off by a mean 0.29 eV (23% of their mean size), and by 56% in the changes between them, which missed our mark. The first figure is 25% in RPBE, 25% in BEEF-vdW and 30% in r²SCAN+rVV10. Those on a lattice site were off by 0.70 eV (50%) and 0.75 eV (79%), against measurements that we had marked beforehand as weak.", "In random samples, the differences between a case's states and tops moved by a mean 0.01 eV (1% of their mean size) and at most 0.10 eV, in 174 cases, with two more k-points each way in rev-vdW-DF2. Lone atoms' formation energies then moved by a mean 0.01 eV (1% of their mean size) and at most 0.14 eV, in 171 cases. The Bader charges' grid wasn't tested.", "Our DFT code, a second code with its own datasets, differed on the energies between states and tops by a mean 0.02 eV (1% of their mean size) and at most 0.14 eV, in 122 cases, and in r²SCAN+rVV10 by a mean 0.02 eV (1% of their mean size) and at most 0.15 eV, in 122 cases. It didn't repeat the formation energies.", "On lattice sites, a larger slab moved those differences in rev-vdW-DF2 by a mean 0.11 eV (13% of their mean size) and at most 0.53 eV, in 18 cases, and the formation energies by a mean 0.09 eV (5% of their mean size) and at most 0.59 eV, in 20 cases.", "Between the atoms, a larger slab moved those differences in rev-vdW-DF2 by a mean 0.08 eV (4% of their mean size) and at most 0.37 eV, in 9 cases, and the formation energies by a mean 0.05 eV (4% of their mean size) and at most 0.20 eV, in 9 cases.", "With three times the starts, on the same potential, 1 of 119 states and 1 of 15 tops were new or over 0.05 eV lower."], "sites": [{"site_under_the_outermost_atoms_Å": 1.3, "the_guest_lies": "in the site", "formation_energy_eV": {"rev-vdW-DF2": -0.8, "RPBE": -0.18, "BEEF-vdW": -0.5, "r²SCAN+rVV10": -0.46, "range": "0.62 eV, 128% of their mean size", "signs": "agree"}, "energy_over_that_at_4.2_Å_eV": {"rev-vdW-DF2": -0.24, "RPBE": -0.18, "BEEF-vdW": -0.24, "r²SCAN+rVV10": -0.18, "range": "0.06 eV, 29% of their mean size", "signs": "agree"}, "in_rev-vdW-DF2": {"move_off_the_site_Å": 0.19, "height_over_the_clean_face's_outermost_atoms_Å": -1.13, "nearest_neighbours_Å": {"Ti": [2.57, 2.57, 2.79], "Al": [2.74, 2.74, 2.77, 2.77, 3.01, 3.01, 3.01, 3.01]}, "bader_charge_e": -1.6, "largest_move_of_a_film_atom_Å": 0.27, "it_and_its_neighbours_Å": "P 0.00 0.00 -1.13; Ti -0.85 2.41 -1.40; Ti 0.85 -2.41 -1.40; Al -2.43 0.54 0.00; Al 2.43 -0.54 0.00; Al 1.57 1.99 -0.01; Al -1.57 -1.99 -0.01; Ti 0.00 0.00 -3.92; Al 2.44 -0.64 -2.77; Al -2.44 0.64 -2.77; Al -1.52 -2.02 -2.76; Al 1.52 2.02 -2.76"}}, {"site_under_the_outermost_atoms_Å": 4.2, "the_guest_lies": "in the site", "formation_energy_eV": {"rev-vdW-DF2": -0.56, "RPBE": 0.0, "BEEF-vdW": -0.26, "r²SCAN+rVV10": -0.27, "range": "0.56 eV, 206% of their mean size", "signs": "too near zero to tell"}, "in_rev-vdW-DF2": {"move_off_the_site_Å": 0.05, "height_over_the_clean_face's_outermost_atoms_Å": -4.2, "nearest_neighbours_Å": {"Ti": [2.49, 2.51, 2.59, 2.59], "Al": [2.86, 2.86, 2.86, 2.86, 2.92, 2.92, 2.92, 2.92]}, "bader_charge_e": -1.54, "largest_move_of_a_film_atom_Å": 0.38, "it_and_its_neighbours_Å": "P 0.00 0.00 -4.20; Ti 0.00 0.00 -6.70; Ti 0.00 0.00 -1.69; Ti -0.87 2.44 -4.18; Ti 0.87 -2.44 -4.18; Al -2.43 0.64 -5.57; Al -1.51 -2.02 -5.55; Al 2.43 -0.64 -5.57; Al 1.51 2.02 -5.55; Al -1.52 -2.04 -2.77; Al 1.52 2.04 -2.77; Al -2.45 0.65 -2.75; Al 2.45 -0.65 -2.75"}}], "run_times": ["rev-vdW-DF2 single points on a crystal at several volumes in VASP, 2 runs (2 atoms): 267 to 539 s each on 16 vCPUs (AMD EPYC, Intel Xeon).", "RPBE single points on a crystal at several volumes in VASP, 2 runs (2 atoms): 44 to 63 s each on 16 vCPUs (AMD EPYC).", "BEEF-vdW single points on a crystal at several volumes in VASP, 2 runs (2 atoms): 256 to 542 s each on 16 vCPUs (AMD EPYC, Intel Xeon).", "r²SCAN+rVV10 single points on a crystal at several volumes in VASP, 2 runs (2 atoms): 143 to 160 s each on 16 vCPUs (AMD EPYC).", "a search with the learned potential PET-MAD, 3 runs (54 atoms): 42 to 51 s each on 16 vCPUs (AMD EPYC).", "rev-vdW-DF2 relaxation of a slab in VASP, with the learned potential PET-MAD choosing the steps, 4 runs (54 atoms): 562 to 983 s each on 16 vCPUs (AMD EPYC, Intel Xeon).", "rev-vdW-DF2 single point on a slab in VASP, with Bader's charges by critic2, 3 runs (54 atoms): 576 to 720 s each on 16 vCPUs (AMD EPYC).", "RPBE, BEEF-vdW and r²SCAN+rVV10 single points on a slab in VASP, 3 runs (54 atoms): 2,292 to 3,373 s each on 16 vCPUs (AMD EPYC).", "rev-vdW-DF2 test for spin in VASP, 3 runs (54 atoms): 1,442 to 2,056 s each on 16 vCPUs (AMD EPYC, Intel Xeon).", "rev-vdW-DF2 relaxation of a molecule, and its single points in four functionals, in VASP, 2 runs (2 to 4 atoms): 132 to 197 s each on 16 vCPUs (AMD EPYC)."]}